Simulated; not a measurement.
{"formula": "MnNbO4", "space_group": "I-4m2", "property": "plasma frequency and Fermi velocity", "method": {"name": "r²SCAN+U (U = 1.7 eV on Mn)", "program": "The DFT code and BoltzTraP2 26.3.1", "known_error": "In our tests on 28 metals, its plasma frequencies missed the measured ones by 13% in the median and were mostly too high, most of all in the magnets Fe and FeSn, at 1.7 and 2.6 times the measured."}, "notes": ["BoltzTraP2 interpolated the bands from 625 irreducible k-points. The sums over the Fermi surface are at 300 K, without spin–orbit coupling. The plasma frequency is Drude's, unscreened. All electrons are taken to have one mean free path λ, which isn't calculated. Correlations that make electrons heavier are left out.", "These figures depend on the U, and this method can leave a real Mott insulator metallic.", "These are the figures of the magnetic order that is given, and can change much with that order.", "The remaining notes are on the crystal's structure and ground state.", "r²SCAN+U can choose the wrong magnetic order, or give one to a crystal that really has none."], "caution": "Some of these results are doubtful; see the notes after them.", "values": {"plasma_frequency_eV": 0.27, "rms_fermi_velocity_1e5_m_per_s": 1.4, "resistivity_times_mean_free_path_1e-16_ohm_m2": null, "lowest_plasma_frequency_eV": 0.18, "highest_plasma_frequency_eV": 0.31, "resistivity_times_mean_free_path_along_best_axis_1e-16_ohm_m2": null, "resistivity_times_mean_free_path_along_worst_axis_1e-16_ohm_m2": null, "spin_polarisation_of_current_percent": 100}, "structure": {"cell": {"a": 3.822, "c": 10.136}, "sites": [["Mn", "2a", 0, 0, 0], ["Nb", "2c", 0, 0.5, 0.25], ["O", "4e", 0, 0, 0.2155], ["O", "4f", 0, 0.5, 0.049]], "relaxed_in": "r²SCAN+U (U = 1.7 eV on Mn)", "starting_structure": "a calculated one from the Materials Project"}, "ground_state": {"method": "r²SCAN+U", "program": "dft", "energy_above_hull_meV_per_atom": 72, "magnetic_order": "ferromagnetic", "kind_of_order_is_decided_in_this_method": false}, "notes_on_the_results": {"notes": ["The plasma frequency is 0.31 eV in the ab plane and 0.18 along c, with a root mean square of 0.27.", "The resistivity times λ is 1000 × 10⁻¹⁶ Ω m² in the ab plane and 2300 along c, with a harmonic mean of 1300. A product of over 999 isn't given as a value, since it is only rough, and the k-mesh's noise can make it far too low.", "The mean plasma frequency is 0.27 eV for the majority spin and 0.00 eV for the minority spin, which add in squares. In these sums the two spins have 0.02 and 0.00 states per eV and atom. With one relaxation time, the current's spin polarisation is 100%, in favour of the majority spin.", "A plasma frequency under 0.2 eV may be mostly the k-mesh's noise.", "In this method it has few carriers, whose number rests on a slight overlap of the bands, so these figures are only rough.", "The remaining notes are on the crystal's structure and ground state.", "Another structure of this formula, one built by analogy in space group Cmmm, lies 52 meV per atom below the crystal.", "The magnetic order is undecided, since the lowest states are too close to rank with confidence.", "The gap depends on the order: in r²SCAN+U and on the same k-points, another state, with opposed spins and no net moment, has a gap of 0.20 eV.", "The Mn ions lie on a symmetry axis and, by a rough count from the net moment, may have their d level partly filled, and no run started from a Jahn–Teller distortion that alternates from ion to ion. So r²SCAN+U could have missed a gap that needs such a distortion, or an order of the orbitals or charges.", "The crystal comes out as a metal with its U, which suits insulators: a U favours moments, and an order of charges or orbitals that would open a gap can be missed."]}, "run_times": {"this_property": ["r²SCAN+U single point with band energies (6 atoms, 1,200 k-points, bands at 100 k-points, spin-polarised): 43 s on 4 vCPUs (Intel Xeon).", "r²SCAN+U single point with band energies, 4 runs (6 atoms, 1,200 k-points, spin-polarised): from 13 s (bands at 264 k-points) to 19 s (bands at 320 k-points) on 16 vCPUs (AMD EPYC), summing to 67 s.", "BoltzTraP2, band interpolation and Boltzmann transport, 3 runs (6 atoms, 2 bands): from 2 s (100 irreducible k-points) to 4 s (625 irreducible k-points) on 4 vCPUs (AMD EPYC), summing to 9 s.", "Together these used 21 vCPU-minutes."]}}